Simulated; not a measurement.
{"formula": "Sr5Au2Ga", "space_group": "I4/mcm", "property": "electric field gradients and quadrupole couplings", "method": {"name": "r²SCAN", "program": "dft", "known_error": "These runs use the DFT code's usual PAW data, as the ground state did."}, "notes": ["The gradients are for atoms at rest. Vzz is the tensor's principal value of largest size. A coupling is the size of eQVzz/h, for the isotope's tabulated quadrupole moment Q (Stone, IAEA, INDC(NDS)-0833, 2021). A site's number counts its element's sites in the structure's order.", "Spin–orbit coupling is left out, which can move the gradients at and beside Au. In our tests it moved some heavy elements' by next to nothing, and Bi's in Bi₂Se₃ by over half.", "The gradients are those of the magnetic state, whose order, uneven filling of the orbitals or slight distortion can give a site a gradient or an asymmetry that the structure's symmetry forbids. Where it makes a site's atoms differ, the largest is given. An NQR line leaves out the hyperfine field of that order, which would split it."], "caution": "Some of these results are doubtful; see the notes after them.", "values": {"sites": {"Sr1": {"Vzz_1e21_V_per_m2": 1.71, "asymmetry": 0.0, "isotope": "87Sr", "quadrupole_coupling_size_MHz": 12.6, "highest_NQR_line_MHz": 2.1}, "Sr2": {"Vzz_1e21_V_per_m2": 1.65, "asymmetry": 0.84, "isotope": "87Sr", "quadrupole_coupling_size_MHz": 12.2, "highest_NQR_line_MHz": 1.91}, "Au": {"Vzz_1e21_V_per_m2": -14.1, "asymmetry": 0.56, "Vzz_axis": "at right angles to c (towards a neighbouring Au)", "isotope": "197Au", "quadrupole_coupling_size_MHz": 186, "highest_NQR_line_MHz": 97.7}, "Ga": {"Vzz_1e21_V_per_m2": 0.61, "asymmetry": 0.0, "isotope": "69Ga", "quadrupole_coupling_size_MHz": 2.53, "highest_NQR_line_MHz": 1.26}}}, "structure": {"cell": {"a": 8.389, "c": 15.484}, "sites": [["Sr", "4c", 0, 0, 0], ["Sr", "16l", 0.1718, 0.6718, 0.1419], ["Au", "8h", 0.3764, 0.8764, 0], ["Ga", "4a", 0, 0, 0.25]], "relaxed_in": "r²SCAN", "starting_structure": "a calculated one from the Alexandria database"}, "ground_state": {"method": "r²SCAN", "program": "dft", "energy_above_hull_meV_per_atom": 12, "magnetic_order": "ferromagnetic", "kind_of_order_is_decided_in_this_method": false}, "notes_on_the_results": {"notes": ["The gradient at Au is less sure than the known error says. Those of linear gold(I) were 11 to 38% too small, and those of square-planar gold(III) up to 1.9 mm/s off, most of all where the measured one is near zero.", "At Sr1, Sr2 and Ga, a coarser mesh of k-points may change the gradient by up to a quarter, or by 0.04 × 10²¹ V/m² where it is small.", "Where the asymmetry is near 1, Vzz's sign and axis say little.", "The remaining notes are on the crystal's structure and ground state.", "The magnetic order is undecided, since a rougher run with opposed spins, which are slight within the atomic spheres, ended near or below parallel spins and wasn't followed up. DFT often gives a metal weak moments that the real one lacks, so this one's may not be real."]}, "run_times": {"this_property": ["r²SCAN single point with electric field gradients (16 atoms, 432 k-points, spin-polarised): 76 s on 16 vCPUs (AMD EPYC).", "r²SCAN single point with electric field gradients on a coarser k-mesh as a check (16 atoms, 200 k-points, spin-polarised): 3.0 min on 4 vCPUs (Intel Xeon).", "Together these used 32 vCPU-minutes."]}}